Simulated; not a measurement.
{"formula": "Na3MnSn3Se8", "space_group": "R-3m", "property": "Mössbauer parameters", "of": {"nucleus": "119Sn"}, "method": {"name": "r²SCAN+rVV10", "program": "dft", "known_error": "In our tests its isomer shifts missed 27 measured ones by 0.12 mm/s on average, and its splittings were typically a quarter off, and too large for tin(II)."}, "notes": ["The parameters are for atoms at rest. Velocities are for the γ ray of 23.87 keV. The splitting has the sign of eQVzz, for the excited level's tabulated quadrupole moment Q of −132 mb (Stone, IAEA, INDC(NDS)-0833, 2021).", "The hyperfine field rests on the calculated magnetic order, leaves out its orbital and dipolar parts, and isn't given as a value. At Sb in Pd₂MnSb it was 15% too large (Phys. Rev. C 13, OSTI 7362589).", "The isomer shift is against CaSnO₃ or SnO₂, from the density at the nucleus by a straight line that is fitted to the measured shifts of 27 sites. How well it ranks similar crystals hasn't been tested.", "Spin–orbit coupling is left out, which can move the gradients at and beside Sn. In our tests it moved some heavy elements' by next to nothing, and Bi's in Bi₂Se₃ by over half.", "The gradients are those of the magnetic state, whose order, uneven filling of the orbitals or slight distortion can give a site a gradient or an asymmetry that the structure's symmetry forbids.", "A range runs over a site's atoms, which the magnetic state makes differ.", "The remaining notes are on the crystal's structure and ground state.", "Without a U, r²SCAN+rVV10 can turn an insulating sulfide or selenide with moments into a metal, as r²SCAN did GaV₄S₈ in our tests, though most such metals had no gap in HSE06 either.", "r²SCAN+rVV10 can give a metal moments that are too large, or that the real one lacks, and can choose the wrong order."], "caution": "The crystal's structure or ground state is in some doubt; see the notes after the results.", "values": {"sites": {"Sn": {"isomer_shift_mm_per_s": {"from": 1.99, "to": 2.03}, "quadrupole_splitting_mm_per_s": {"from": -0.52, "to": -0.46}, "Vzz_1e21_V_per_m2": {"from": 5.37, "to": 6.32}, "asymmetry": {"from": 0.04, "to": 0.46}, "Vzz_axis": "towards a neighbouring Se", "contact_hyperfine_field_T": null}}}, "structure": {"cell": {"a": 7.809, "c": 21.134}, "sites": [["Na", "9d", 0.5, 0, 0.5], ["Mn", "3a", 0, 0, 0], ["Sn", "9e", 0.5, 0, 0], ["Se", "6c", 0, 0, 0.2564], ["Se", "18h", 0.1632, 0.8368, 0.0719]], "relaxed_in": "r²SCAN+rVV10", "starting_structure": "a calculated one from the Alexandria database"}, "ground_state": {"method": "r²SCAN+rVV10", "program": "dft", "energy_above_hull_meV_per_atom": 38, "magnetic_order": "antiferromagnetic", "kind_of_order_is_decided_in_this_method": false}, "notes_on_the_results": {"notes": ["At Sn the calculation gives a contact hyperfine field of size 0.0 to 76.1 T.", "By Löwdin's projections, Sn's valence shell holds 1.41 s and 1.96 p electrons, of which the p orbital along the axis of Vzz holds 0.63 electrons, and the two across it 0.67 each on average. These counts move charge from anions to cations, so they compare only between sites with like neighbours, and to about 0.03 electron. In our tests an imbalance of under 0.2 electron followed the gradient poorly. In a few test crystals an s electron was worth about +3.6 mm/s of shift, and a p electron −0.4.", "The remaining notes are on the crystal's structure and ground state.", "The magnetic order is undecided, since the lowest states are too close to rank with confidence.", "In its magnetic order, a distortion strains the crystal by up to 0.4% and shifts atoms by up to 0.04 Å, which is averaged out in the structure that is given."]}, "run_times": {"this_property": ["r²SCAN+rVV10 single point with electric field gradients, 2 runs (30 atoms, spin-polarised): 2.4 min (72 k-points) and 2.9 min (144 k-points) on 16 vCPUs (Intel Xeon).", "r²SCAN+rVV10 single point (30 atoms, 256 k-points, spin-polarised): 6.7 min on 16 vCPUs (Intel Xeon).", "Together these used 3.2 vCPU-hours."]}}